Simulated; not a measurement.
{"formula": "La2InGe2", "space_group": "P4/mbm", "property": "phonon-limited electrical resistivity", "method": {"name": "Harmonic phonons and their coupling to the electrons by linear response in r²SCAN, without spin–orbit coupling, and then the Boltzmann equation, whose result our own script scales to the converged plasma energy", "program": "dft", "known_error": "In our tests it gave 0.35 to 1.6 times the measured resistivities of 37 compounds, and typically 0.85 times."}, "notes": ["The mesh of phonons stands for a supercell 14 Å wide. The electrons' smearing of 0.4 eV, with which the phonons were calculated, can hide a weak charge-density wave. For the sums over the Fermi surface, the phonons and their coupling were interpolated onto a much denser mesh.", "The resistivity that is given without an axis is the inverse of the conductivity's mean over directions, the mean free path is a mean too, and the plasma energy a root mean square.", "In our tests on 20 superconductors, λ in r²SCAN was typically 1.5 times the value inferred from experiment."], "caution": "Some of these results are doubtful; see the notes after them.", "values": {"resistivity_300K_microohm_cm": 63, "resistivity_by_axis_300K_microohm_cm": {"a": 94, "c": 38}, "resistivity_rise_300K_percent_per_K": 0.35, "resistivity_77K_microohm_cm": 13, "resistivity_of_8nm_wire_along_best_of_three_axes_300K_microohm_cm": 49, "current_weighted_mean_free_path_300K_nm": 4.1, "drude_lifetime_300K_fs": 7.7, "electronic_thermal_conductivity_by_wiedemann_franz_300K_W_per_m_K": 12, "plasma_energy_eV": 3.2, "plasma_energy_by_axis_eV": {"a": 2.7, "c": 4.0}, "root_mean_square_fermi_speed_1e6_m_per_s": 0.47, "states_of_both_spins_at_fermi_level_per_eV_per_atom": 0.47, "electron_phonon_coupling_lambda": 0.52, "transport_electron_phonon_coupling": 0.55, "phonon_energy_below_which_half_of_the_transport_coupling_lies_meV": 11, "phonon_energy_below_which_half_of_the_resistivity_at_77K_lies_meV": 9.8}, "structure": {"cell": {"a": 7.727, "c": 4.446}, "sites": [["La", "4g", 0.181, 0.681, 0], ["In", "2b", 0, 0, 0.5], ["Ge", "4h", 0.3849, 0.8849, 0.5]], "relaxed_in": "r²SCAN", "starting_structure": "a calculated one from the Materials Project"}, "ground_state": {"method": "r²SCAN", "program": "dft", "energy_above_hull_meV_per_atom": 0, "magnetic_order": "none"}, "notes_on_the_results": {"notes": ["In μΩ cm, the resistivity is 1207 times the transport coupling, λ_tr, over the square of the plasma energy in eV, times 0.98 for how fully 300 K excites the phonons, and times 0.97 for the rest: the current favours the states that scatter least, and the bands change within kT of the Fermi level. The rise with temperature and the value at 77 K are by Ziman's formula, which at 77 K lay 10 to 80% above the full Boltzmann equation in our tests.", "The wire is a square one along c, the best of three directions at right angles, whose walls scatter every electron diffusely. Wires in other directions may differ: in our two tests on cubic metals, they gave up to 7% more in NiAl, and about twice as much in ReO₃.", "The mean free path isn't scaled to the converged plasma energy, and its convergence with the mesh for the Fermi surface wasn't checked. With an eighth of the points on the mesh for the Fermi surface, the resistivity comes out 6% higher, and changes by up to 6% along single directions, and the wire's differs by 10%. That is usually mostly the coarser mesh's own error, and no error bar. The full mesh's density of states is within 3% of the converged one. The phonons' own mesh wasn't refined. At q = (0.5, 0, 0) and q = (0.5, 0, 0.5) in the reciprocal axes of the cell that is given, where a distortion would double the primitive cell, the phonons are merely interpolated, so an instability there could be missed.", "The remaining notes are on the crystal's structure and ground state.", "Learned potentials relaxed some other structures of this formula and put them higher, and DFT didn't calculate them, so one may still be lower."]}, "run_times": {"this_property": ["r²SCAN single point, 2 runs (10 atoms): 11 s (45 k-points) and 23 s (350 k-points) on 4 vCPUs (AMD EPYC).", "r²SCAN relaxation (10 atoms, 160 k-points, 2 steps): 8 s on 16 vCPUs (AMD EPYC).", "r²SCAN DFPT electron–phonon coupling with its ground state, Boltzmann resistivity and Eliashberg equations (10 atoms, 64 k-points, 8-point q-mesh, 1,728-point fine k- and q-mesh): 29 min on 60 vCPUs (Intel Xeon).", "Together these used 29 vCPU-hours."]}}